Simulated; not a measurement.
{"formula": "Pb4Bi2S7", "space_group": "R-3m", "property": "refractive index and optical absorption", "method": {"name": "r²SCAN+rVV10 by independent particles, moved to HSE06's gap, without excitons, local fields, phonons or spin–orbit coupling", "program": "dft", "known_error": "In our test on PbTe, whose gap spin–orbit coupling nearly closes, this method falsely made it a solar cell of 28% efficiency."}, "notes": ["Local fields would lower the index and the absorption most for light polarised perpendicular to its layers. In our tests on four layered semiconductors, that index less the one within the layers was 0.2 to 0.6 too high, so a large birefringence may be half the real one, and a small one many times too small or of the wrong sign. If p, d or f levels of Pb and Bi form a band edge, spin–orbit coupling mixes them, which can brighten a weak or forbidden transition, though not one that parity forbids, and can shrink the spread between polarisations.", "The onsets share the error of HSE06's gap. In our tests on 56 compounds of Tl, Pb or Bi, HSE06 without spin–orbit coupling missed the measured gap by 0.5 eV on average, and was usually too wide.", "The remaining notes are on the crystal's structure and ground state.", "The ground state's two gaps alone don't show whether spin–orbit coupling has inverted the bands.", "Without spin–orbit coupling, the gap in r²SCAN+rVV10 of a compound of Pb, Bi or Po can be far wider than the real one, as it is in PbTe and Bi₂Te₃.", "With spin–orbit coupling a gap in r²SCAN+rVV10 is usually too narrow, unless the bands are inverted, so it needn't be nearer the real one than the gap without."], "caution": "Some of these results are doubtful; see the notes after them.", "structure": {"cell": {"a": 4.122, "c": 69.264}, "sites": [["Pb", "6c", 0, 0, 0.076], ["Pb", "6c", 0, 0, 0.308], ["Bi", "6c", 0, 0, 0.4609], ["S", "3a", 0, 0, 0], ["S", "6c", 0, 0, 0.1472], ["S", "6c", 0, 0, 0.2322], ["S", "6c", 0, 0, 0.3839]], "relaxed_in": "r²SCAN+rVV10", "starting_structure": "a calculated one, made by putting other elements into a structure from the Materials Project or the Crystallography Open Database and relaxing it with the learned potential PET-OMat"}, "values": {"refractive_index_at_long_wavelengths": 3.69, "electronic_permittivity": 13.6, "refractive_index_at_589_nm": 4.67, "refractive_index_at_589_nm_by_polarisation": {"across c": 4.67, "along c": 4.66}, "birefringence_at_long_wavelengths": 0.087, "birefringence_at_589_nm": 0.003, "abbe_number": null, "onset_of_direct_absorption_at_1_per_μm_eV": 1.26, "onset_above_band_gap_eV": 0.25, "onset_of_direct_absorption_at_10_per_μm_eV": 2.01, "direct_absorption_at_589_nm_per_μm": 14, "efficiency_of_an_ideal_solar_cell_0.5_μm_thick_by_direct_absorption_percent": 27.0}, "ground_state": {"method": "r²SCAN+rVV10", "program": "dft", "energy_above_hull_meV_per_atom": 18, "magnetic_order": "none"}, "notes_on_the_results": {"notes": ["Spin–orbit coupling takes much of HSE06's gap, so this spectrum, which lacks it, may be far from the real one.", "Every transition is moved up by 0.19 eV, which makes the least direct gap 1.01 eV, as in HSE06. That is also its band gap.", "The transition across r²SCAN+rVV10's least direct gap, at Γ, is weak: its Kane energy 2|p|²/m is 0.56 eV, as a mean over polarisations (0.00 across c and 1.7 along c). The first transition at that point whose mean Kane energy is 1 eV or more lies 1.26 eV higher.", "Some polarisation reaches 1 per μm at 1.01 eV, and at 1.30 eV all of them do, a spread of 0.29 eV. By axis, it is first reached at 1.26 eV across c and 1.01 eV along c. In between, the strongest absorption falls back to 1.0 per μm, at 1.26 eV.", "Up to 8 eV, the mean ε₂, smoothed by 0.1 eV, has a peak of 33 at 3.5 eV.", "Light of 589 nm lies above the direct gap, so the index there is the real part of a complex one, which we haven't tested and which can change fast with the wavelength. The mean index rises by 0.4174 from 656 to 486 nm, for an Abbe number of 8.8, which doesn't count, since the crystal absorbs at or near those wavelengths.", "Sunlight (AM1.5G) offers 47.9 mA/cm² above the band gap of 1.01 eV, of which a film 500 nm thick on a mirror, with no reflection at its front, absorbs 41.2. With only the radiative loss of a perfect absorber with that gap, a film's efficiency would be 27.0%.", "Spin–orbit coupling, which is left out, narrows the least direct gap by 0.52 eV, and may move the onsets by as much. A solar cell's efficiency could be far from this one.", "Spin–orbit coupling may invert these bands, which would make this spectrum's edge false."]}, "run_times": {"this_property": ["HSE06 single point with band energies (13 atoms, 49 k-points, bands at 5 k-points): 36 s on 16 vCPUs (AMD EPYC).", "r²SCAN+rVV10 single point with independent-particle optics (13 atoms, 121 k-points, 126 bands, k·p interpolation between the k-points): 89 s on 4 vCPUs (Intel Xeon).", "r²SCAN+rVV10 single point with independent-particle optics (13 atoms, 121 k-points, 1 k-point for the optics, 20 empty bands): 57 s on 4 vCPUs (Intel Xeon).", "Together these used 19 vCPU-minutes."]}}